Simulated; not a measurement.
{"formula": "KBePO4", "space_group": "Pna2_1", "property": "elastic stiffness", "method": {"name": "r²SCAN, from the stresses under strains of about 1% with the atoms relaxed, at 0 K", "program": "dft", "known_error": "In our tests of r²SCAN on semiconductors and insulators without moments, the bulk modulus was typically 6% from the measured one (167 crystals), and the shear modulus 4%, mostly too high (57)."}, "notes": ["The constants are the independent ones, in Voigt's notation, with x along a and y in the plane of a and b.", "The first three moduli are a polycrystal's, as Hill's means of Reuss's and Voigt's bounds, and they give the sound speeds and the Debye temperature. The hydrostatic bulk modulus is a single crystal's, in the limit of zero pressure. The minimum conductivity is Cahill's estimate of what vibrations alone would carry in the same solid fully disordered, at high temperature, and isn't the crystal's.", "An elastically stable crystal can still have unstable vibrations.", "The remaining notes are on the crystal's structure and ground state.", "The gap in r²SCAN is typically 20 to 30% too narrow, by our tests."], "values": {"bulk_modulus_GPa": 61.9, "shear_modulus_GPa": 39.5, "young_modulus_GPa": 97.7, "poisson_ratio": 0.24, "elastically_stable": true, "elastic_constants_GPa": {"C11": 74.2, "C12": 37.3, "C13": 48.5, "C22": 129, "C23": 29.2, "C33": 143, "C44": 53.6, "C55": 30.4, "C66": 49.9}, "density_g_per_cm3": 2.72, "hydrostatic_bulk_modulus_GPa": 60.0, "bulk_modulus_bounds_GPa": [60.0, 63.9], "shear_modulus_bounds_GPa": [36.9, 42.1], "universal_anisotropy_index": 0.78, "bulk_over_shear_modulus": 1.57, "young_moduli_along_x_y_z_GPa": [51.6, 110, 111], "linear_compressibilities_along_x_y_z_per_TPa": [9.35, 4.4, 2.93], "longitudinal_sound_speed_km_per_s": 6.49, "transverse_sound_speed_km_per_s": 3.81, "mean_sound_speed_km_per_s": 4.23, "debye_temperature_K": 542, "minimum_lattice_thermal_conductivity_W_per_m_K": 1.5}, "structure": {"cell": {"a": 8.342, "b": 8.503, "c": 4.93}, "sites": [["K", "4a", 0.0019, 0.2133, 0], ["Be", "4a", 0.1836, 0.4113, 0.5112], ["P", "4a", 0.191, 0.5813, 0.0126], ["O", "4a", 0.009, 0.5914, 0.0126], ["O", "4a", 0.241, 0.2388, 0.6096], ["O", "4a", 0.2474, 0.043, 0.2255], ["O", "4a", 0.2486, 0.4513, 0.2085]], "relaxed_in": "r²SCAN", "starting_structure": "a measured one from the Crystallography Open Database"}, "ground_state": {"method": "r²SCAN", "program": "dft", "energy_above_hull_meV_per_atom": 0, "magnetic_order": "none"}, "run_times": {"this_property": ["r²SCAN relaxation in a fixed cell for the elastic constants, 7 runs (28 atoms, 54 k-points): from 21 s (2 steps) to 47 s (11 steps) on 16 vCPUs (AMD EPYC), summing to 3.8 min."]}}